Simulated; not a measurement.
{"formula": "MoCrMn4", "space_group": "F-43m", "property": "plasma frequency and Fermi velocity", "method": {"name": "r²SCAN", "program": "The DFT code and BoltzTraP2 26.3.1", "known_error": "In our tests on 28 metals, its plasma frequencies missed the measured ones by 13% in the median and were mostly too high, most of all in the magnets Fe and FeSn, at 1.7 and 2.6 times the measured."}, "notes": ["BoltzTraP2 interpolated the bands from 337 irreducible k-points. The sums over the Fermi surface are at 300 K, without spin–orbit coupling, averaged over magnetic domains. The plasma frequency is Drude's, unscreened. All electrons are taken to have one mean free path λ, which isn't calculated. Correlations that make electrons heavier are left out.", "These are the figures of the magnetic order that is given, and can change much with that order.", "The remaining notes are on the crystal's structure and ground state.", "r²SCAN puts the magnetic metals Cr, Fe and Co too low in energy beside many of their compounds, so one that has been made can seem unstable, most of all where that element is among its competing phases.", "r²SCAN can give a metal moments that are too large, or that the real one lacks, and can choose the wrong order."], "caution": "The crystal's structure or ground state is in some doubt; see the notes after the results.", "structure": {"cell": {"a": 6.916}, "sites": [["Mo", "4a", 0, 0, 0], ["Cr", "4c", 0.25, 0.25, 0.25], ["Mn", "16e", 0.6246, 0.6246, 0.6246]], "relaxed_in": "r²SCAN", "starting_structure": "a calculated one from the Alexandria database"}, "values": {"plasma_frequency_eV": 1.71, "rms_fermi_velocity_1e5_m_per_s": 1.53, "resistivity_times_mean_free_path_1e-16_ohm_m2": 27.4}, "ground_state": {"method": "r²SCAN", "program": "dft", "energy_above_hull_meV_per_atom": 227, "magnetic_order": "antiferromagnetic"}, "notes_on_the_results": {"notes": ["On their own k-mesh, these sums have 0.66 states per eV and atom at the Fermi level.", "The remaining notes are on the crystal's structure and ground state.", "In its magnetic order, a distortion strains the crystal by up to 1.4% and shifts atoms by up to 0.09 Å, which is averaged out in the structure that is given."]}, "run_times": {"this_property": ["r²SCAN single point with band energies, 3 runs (12 atoms, 500 k-points, spin-polarised): from 51 s (bands at 320 k-points) to 2.2 min (bands at 141 k-points) on 16 vCPUs, summing to 4.2 min.", "BoltzTraP2, band interpolation and Boltzmann transport, 2 runs (12 atoms, 18 bands): 6 s (141 irreducible k-points) and 6 s (337 irreducible k-points) on 4 vCPUs (AMD EPYC).", "Together these used 68 vCPU-minutes."]}}